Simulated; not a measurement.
{"formula": "Mg14NiCrO16", "space_group": "P4/mmm", "property": "Bader charges", "method": {"name": "r²SCAN+U (U = 2.4 eV on Ni and 1 eV on Cr), with Bader's analysis of the density", "program": "our DFT code", "known_error": "In our tests on over 100 crystals, our DFT code's and VASP's mean charges of an element differed by 0.01 e in the median, and by about 0.3 e at most, in perchlorates, where our DFT code's match a calculation with all the electrons."}, "notes": ["Sites are numbered by element in the order of the structure's list, and are given only where an element's atoms differ by 0.05 e or more.", "A Bader charge is not an oxidation state: in a salt it's usually smaller, and in an alloy it also counts how the atoms share the space.", "Our own script averages the atoms' charges, and gives any maximum of the density on a bond between two like atoms of a non-metal or metalloid to those atoms.", "Electrons between the atoms, as in an electride, count as an atom's unless the density has a maximum there.", "The remaining notes are on the crystal's structure and ground state.", "r²SCAN+U can choose the wrong magnetic order, or give one to a crystal that really has none."], "caution": "The crystal's structure or ground state is in some doubt; see the notes after the results.", "values": {"mean_charges_e": {"Mg": 1.74, "Ni": 1.04, "Cr": 1.56, "O": -1.69}, "charges_of_unlike_sites_e": {"O1": -1.6, "O2": -1.62, "O3": -1.74, "O4": -1.74, "O5": -1.68, "O6": -1.67}, "mean_basin_volumes_Å3": {"Mg": 4.5, "Ni": 9.2, "Cr": 8.6, "O": 13.7}}, "structure": {"cell": {"a": 8.388, "c": 4.256}, "sites": [["Mg", "2e", 0, 0.5, 0.5], ["Mg", "4k", 0.2473, 0.2473, 0.5], ["Mg", "4l", 0.2473, 0, 0], ["Mg", "4n", 0.2493, 0.5, 0], ["Ni", "1b", 0, 0, 0.5], ["Cr", "1d", 0.5, 0.5, 0.5], ["O", "1a", 0, 0, 0], ["O", "1c", 0.5, 0.5, 0], ["O", "2f", 0, 0.5, 0], ["O", "4j", 0.2503, 0.2503, 0], ["O", "4m", 0.2552, 0, 0.5], ["O", "4o", 0.2517, 0.5, 0.5]], "relaxed_in": "r²SCAN+U (U = 2.4 eV on Ni and 1 eV on Cr)", "starting_structure": "a calculated one from the Materials Project"}, "ground_state": {"method": "r²SCAN+U", "program": "our DFT code", "energy_above_hull_meV_per_atom": 61, "magnetic_order": "ferromagnetic", "kind_of_order_is_decided_in_this_method": false}, "notes_on_the_results": {"notes": ["The remaining notes are on the crystal's structure and ground state.", "The lowest calculated mixture of competing phases rests on the fitted energy of Ni, with which that metal's compounds are usually off by 0.1 eV for each of its atoms, and seldom by over 0.3. Alloys and other metal-rich compounds of Ni are left out in r²SCAN+U, and one of them might lower the mixture.", "The magnetic order is undecided, since the lowest states are too close to rank with confidence.", "The ground state's Fermi level lies about 1.6 eV above a gap of about 1.0 eV, with 1 electron between them for every 32 atoms.", "The crystal comes out as a metal with its U, which suits insulators: a U favours moments, and an order of charges or orbitals that would open a gap can be missed."]}, "run_times": {"this_property": ["Our DFT code, r²SCAN+U single point with Bader charges (32 atoms, 704 k-points, spin-polarised): 75 s on 16 vCPUs (AMD EPYC)."]}}